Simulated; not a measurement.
{"step": "NiCl2* + H* → NiCl* + HCl*", "covered_by": "H*, 12 in the cell, or 12.8 a nm²", "face": "NiAl(110)", "about": "Part of a network of reactions for the thermal atomic layer deposition of NiAl on itself. The slab was cut from the crystal at rev-vdW-DF2's lattice (a = 2.881 Å), and is 6.2 Å thick, with its lowest 50% of atoms held and Al and Ni outermost. In rev-vdW-DF2 it had the lowest surface energy of 8 endings of 5 low-index faces that aren't polar, each in its smallest cell, at chemical potentials midway between those of the film's equilibria with its two neighbouring solids. In rev-vdW-DF2's tests of this slab with Cl, CO and an adatom, a finer k-mesh than the energies' moved an energy of adsorption by up to 0.02 eV (1.2%), a wider cell (where the site was the same) by 0.01 eV (1.1%), and more held layers by 0.04 eV (2.9%), where the percentages are of those energies' mean size.", "method": "Plane-wave PAW DFT in our DFT code. rev-vdW-DF2 made the structures and vibrations, from starts that learned potentials proposed, and r²SCAN+rVV10, optB88-vdW and RPBE are single points on those structures. optB88-vdW is close kin to rev-vdW-DF2, so their agreement shows little. RPBE has no dispersion, so it binds large fragments too weakly, to the slab and to each other. A star marks what is adsorbed. Energies are electronic, with no zero-point energy unless they say so. PET-MAD ran with D3 dispersion. The slab is Al32Ni32, with its lowest 32 atoms held, in a cell of 0.94 nm² by 22.5 Å, with a dipole correction. Its k-mesh is 2×2 shifted for structures and 3×3 for energies, which are extrapolated from a Gaussian smearing of 0.2 eV. Each energy had a search for lower electronic states. rev-vdW-DF2's also tested for a magnet, and the other methods have spin only where it found one. In a bond or a structure the slab's atoms are marked (s) and the layer's (l), and z is from the slab's highest atom under the layer alone. Atoms count as bonded within 1.22 times the sum of their covalent radii plus 0.1 Å, and hollows of different stacking aren't told apart. Wavenumbers are with the slab held still, so by the reduced mass the stretch of a bond to one of its atoms is too low, by up to about half where that atom is much the lighter. The layer is held still too, so the stretch of a heavy atom's bond to one of its light atoms can be several times too low. The layer's copies are spectators, and whatever the equation names is added to them. Every structure has that same count, which stay whole on the slab but are arranged anew, and its energy is taken against the layer alone, as its own search arranged it, which needn't be the lowest way. What is added can squeeze the spectators into the rest of a small cell, which can cost more than on a wide face at this coverage. Only a metal atom that is added, bare or in a complex, may bond to spectators, and not if one of its ligands is their like. Any other bond to one counts as another species, and so as another step. Whether such a layer would form, or last at a process's temperature, isn't tested here. Each reactant and product is at its lowest found, in a cell of its own with the whole layer. But NiCl2* was sought by landing the free molecule, so a lower form may lie behind a barrier. A path may pass through such a form, and the values still count from the given one.", "the_layer_alone_in_rev-vdW-DF2": {"copies_by_their_bonds": {"H to 1 Al and 2 Ni": 6, "H to 1 Al and 1 Ni": 4, "H to 2 Al and 1 Ni": 2}}, "search": "The learned potential PET-MAD began 36 scans and 80 guesses with the bonds half made, tried tops in 128 further arrangements of the spectators, and refined the lowest. DFT tried 2 of its lowest paths, and a lower one may exist. Moves between sites, of the spectators too, are taken to be faster than the step.", "known_errors": ["Against 15 barriers of small molecules on Ru, Rh, Ir and NiAl, derived from measurements (three are those of functionals that match molecular beams, one of them RPBE), the mean absolute error was 0.41 eV (46% of the mean size) in rev-vdW-DF2, 0.50 (55%) in r²SCAN+rVV10, 0.35 (39%) in optB88-vdW and 0.16 (18%) in RPBE. On average rev-vdW-DF2 put the 7 from the gas 0.56 eV (77%) too low, the 5 splittings on the surface 0.29 eV (31%) too low and the 3 recombinations 0.28 eV (22%) too high. In rev-vdW-DF2, 29 differences between them of over 0.2 eV (0.87 on average) were 58% off, and 86% had the right sign. So rev-vdW-DF2 missed our pass mark (0.2 eV and 25%, with differences under 50% off and 85% right in sign). RPBE met it. Trends between faces are barely tested. No measured case had a halogen, a precursor or a large ligand, or was on Mo or a silicide.", "In all 26 whole reactions that were checked against tabulated enthalpies (of metal halides, carbonyls and RuO₄), all four methods put the way from the gaseous precursor to the film too far uphill, by a mean 1.6 to 1.9 eV a molecule (47% to 57% of the mean size). Their spread doesn't show this error, and how it's shared among the steps is unknown.", "That check is of clean faces. Among spectators only two values were checked, water's binding among O on Ru and CO's barrier to burning among O on Rh (with 0.44 of a layer, against the measured 0.5), and the mean absolute error was 0.18 eV (20% of the mean size) in rev-vdW-DF2, 0.33 (37%) in r²SCAN+rVV10, 0.18 (21%) in optB88-vdW and 0.27 (30%) in RPBE. These are too few for a pass.", "A lower arrangement may exist. A fragment that is no step's reactant has seldom had such a start.", "Of 161 random states and tops on covered faces, a search twice as long from another seed found one lower by over 0.1 eV for 29 (18%), by 1.12 eV at most, and only a higher one for 25. It found one for 1 of the 2 that had none.", "In 14 random cases with no spin in the narrower cells, VASP's r²SCAN+rVV10 gave the saddles' heights over their two ends within 0.008 eV of this program's on average (1.0% of their mean size), and 0.04 eV at worst."], "outcome": "The top is a saddle that was converged on DFT's forces, with a negative curvature along its mode. DFT relaxations from its two sides gave the structures before and after it. Those could stop at 0.05 eV/Å, so either may be a shelf and no true minimum.", "top_above_the_reactants_eV": {"covered": {"rev-vdW-DF2": 1.03, "r²SCAN+rVV10": 1.17, "optB88-vdW": 1.05, "RPBE": 0.7, "range": "0.47 eV, 48% of their mean size (0.14 eV without RPBE)"}, "clean": {"rev-vdW-DF2": 1.47, "r²SCAN+rVV10": 1.71, "optB88-vdW": 1.42, "RPBE": 1.18}}, "top_above_the_products_eV": {"covered": {"rev-vdW-DF2": 0.28, "r²SCAN+rVV10": 0.37, "optB88-vdW": 0.18, "RPBE": 0.25, "range": "0.19 eV, 70% of their mean size (0.19 eV without RPBE)"}, "clean": {"rev-vdW-DF2": 0.21, "r²SCAN+rVV10": 0.2, "optB88-vdW": 0.21, "RPBE": 0.18}}, "reaction_energy_eV": {"covered": {"rev-vdW-DF2": 0.75, "r²SCAN+rVV10": 0.81, "optB88-vdW": 0.87, "RPBE": 0.45, "range": "0.42 eV, 58% of their mean size (0.12 eV without RPBE)", "signs": "agree"}, "clean": {"rev-vdW-DF2": 1.26, "r²SCAN+rVV10": 1.51, "optB88-vdW": 1.21, "RPBE": 1.0}}, "rise_of_the_top_from_the_clean_face_eV": {"rev-vdW-DF2": -0.13, "r²SCAN+rVV10": -0.19, "optB88-vdW": -0.1, "RPBE": -0.01, "range": "0.18 eV, 167% of their mean size (0.09 eV without RPBE)", "signs": "too near zero to tell"}, "rates": {"about": "By transition-state theory, at kT/h over the highest in free energy of the top and the two sides, with no tunnelling, diffusion or count of equivalent paths. Where two fragments meet, a constant is per site, and is to be multiplied by both coverages. The adsorbate's atoms vibrate harmonically on a rigid slab, with imaginary modes and those under 50 cm⁻¹ raised to that, which understates the entropy of what is loosely bound. They leave out the layer's own vibrations and the entropy of its arrangements.", "°C": [200, 300, 400], "forward": {"rev-vdW-DF2_zero_point_change_to_the_top_eV": -0.04, "rev-vdW-DF2_prefactor_over_the_top_at_300_°C_per_s": "1.8e+14", "log10_rate_constant_per_s": {"rev-vdW-DF2": [3.6, 5.6, 6.9], "r²SCAN+rVV10": [2.0, 4.3, 5.8], "optB88-vdW": [3.4, 5.4, 6.8], "RPBE": [7.1, 8.5, 9.4], "range": [5.1, 4.2, 3.6], "range_without_RPBE": [1.6, 1.3, 1.1]}}, "backward": {"rev-vdW-DF2_zero_point_change_to_the_top_eV": -0.04, "rev-vdW-DF2_prefactor_over_the_top_at_300_°C_per_s": "8.2e+12", "log10_rate_constant_per_s": {"rev-vdW-DF2": [10.3, 10.8, 11.2], "r²SCAN+rVV10": [9.4, 10.0, 10.5], "optB88-vdW": [11.4, 11.7, 11.9], "RPBE": [10.6, 11.0, 11.4], "range": [2.0, 1.7, 1.4], "range_without_RPBE": [2.0, 1.7, 1.4]}}}, "in_rev-vdW-DF2": {"apart": {"NiCl2*": "Ni to 1 Al and 2 Ni; Cl to 1 Al (×2); Ni to a spectator's H (×2)", "H*": "H to 2 Al and 1 Ni", "NiCl*": "Ni to 2 Al and 2 Ni; Cl to 1 Al; Ni to a spectator's H (×3)", "HCl*": "it lies clear of the slab"}, "along_the_path": {"before": {"eV_against_the_top_on_the_structures_mesh": -0.62, "parting_Ni1–Cl2_Å": 2.15, "forming_Cl2–H4_Å": 2.58, "bonded": "Ni to 2 Al and 2 Ni; Cl to 1 Al; H to 1 Ni; Ni to a spectator's H"}, "top": {"eV_against_the_top_on_the_structures_mesh": 0.0, "parting_Ni1–Cl2_Å": 3.3, "forming_Cl2–H4_Å": 1.33, "bonded": "Ni to 2 Al and 2 Ni; Cl to 1 Al; Ni to a spectator's H"}, "after": {"eV_against_the_top_on_the_structures_mesh": -0.29, "parting_Ni1–Cl2_Å": 4.0, "forming_Cl2–H4_Å": 1.35, "bonded": "Ni to 2 Al and 2 Ni; Ni to a spectator's H"}}, "at_the_top": {"bonds_to_the_slab_Å": {"Ni1–Al(s)": [2.4, 2.49], "Ni1–Ni(s)": [2.44, 2.54], "Cl3–Al(s)": [2.58]}, "own_bonds_Å": {"Ni1–Cl3": 2.12, "Cl2–H4": 1.33}, "bader_charge_e": -0.83, "bader_charges_e": {"Ni1": -0.14, "Cl2": -0.32, "Cl3": -0.6, "H4": 0.23}, "work_function_eV": {"the_layer_alone": 4.63, "with_it": 5.21}, "wavenumbers_cm-1": "30i 29 47 64 100 125 170 196 203 300 378 2290", "to_the_nearest_spectators_Å": ["Ni1–H(l) 1.54", "Cl3–H(l) 2.73", "Ni1–H(l) 3.10"], "structure_Å": "Ni1 0.00 0.00 1.48; Cl2 -2.64 -0.91 3.26; Cl3 1.28 -1.33 2.52; H4 -1.76 -0.93 2.25; Al(s) -1.61 0.94 -0.17; Al(s) 1.54 -1.05 -0.03; Ni(s) 0.91 1.43 -0.28; Ni(s) -0.99 -1.46 -0.34; H(l) -0.21 1.46 1.04; H(l) 1.51 -3.48 0.84; H(l) 2.04 2.20 0.71"}}, "run_times": ["a search for a fragment's layers with the learned potential PET-MAD (86 atoms): 990 s on 16 vCPUs (AMD EPYC).", "anneals by molecular dynamics, and relaxations with a learned potential, and not DFT (76 atoms): 105 s on one shared H100.", "relaxations with a learned potential, and not DFT (76 atoms): 1 s on one shared H100.", "rev-vdW-DF2 relaxation of a slab in our DFT code, 5 runs (76 atoms): 22 to 49 s each on 16 vCPUs (AMD EPYC).", "rev-vdW-DF2 single point on a slab in our DFT code, with a search for lower electronic states, 3 runs (76 to 80 atoms): 38 to 228 s each on 16 vCPUs (AMD EPYC, Intel Xeon).", "a search for a fragment's poses with the learned potential PET-MAD (67 atoms): 563 s on 16 vCPUs (AMD EPYC).", "a search for a step's saddles with the learned potential PET-MAD, 2 runs (68 to 80 atoms): 2,624 to 2,885 s each on 16 vCPUs (AMD EPYC).", "a search for a fragment's poses among spectators with the learned potential PET-MAD (79 atoms): 686 s on 16 vCPUs (Intel Xeon).", "rev-vdW-DF2 search for a saddle and its ends in our DFT code, with the learned potential PET-MAD choosing the steps (80 atoms): 528 s on 16 vCPUs (AMD EPYC).", "r²SCAN+rVV10 single point on a slab in our DFT code, with a search for lower electronic states, 2 runs (76 to 80 atoms): 59 to 119 s each on 16 vCPUs (AMD EPYC, Intel Xeon).", "optB88-vdW single point on a slab in our DFT code, with a search for lower electronic states, 2 runs (76 to 80 atoms): 21 to 31 s each on 16 vCPUs (AMD EPYC).", "RPBE single point on a slab in our DFT code, with a search for lower electronic states, 2 runs (76 to 80 atoms): 18 to 22 s each on 16 vCPUs (AMD EPYC).", "rev-vdW-DF2 force constants of an adsorbate by finite differences in our DFT code (80 atoms): 205 s on 16 vCPUs (AMD EPYC)."]}